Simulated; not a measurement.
{"formula": "C6H8N10", "space_group": "P2_1/c", "property": "Bader charges", "method": {"name": "r²SCAN+rVV10, with Bader's analysis of the density", "program": "our DFT code", "known_error": "In our tests on over 100 crystals, our DFT code's and VASP's mean charges of an element differed by 0.01 e in the median, and by about 0.3 e at most, in perchlorates, where our DFT code's match a calculation with all the electrons."}, "notes": ["Sites are numbered by element in the order of the structure's list, and are given only where an element's atoms differ by 0.05 e or more.", "A Bader charge is not an oxidation state: in a salt it's usually smaller, and in an alloy it also counts how the atoms share the space.", "Our own script averages the atoms' charges, and gives any maximum of the density on a bond between two like atoms of a non-metal or metalloid to those atoms.", "The remaining notes are on the crystal's structure and ground state.", "In a crystal of molecules, the gap in r²SCAN+rVV10 was typically 35 to 45% narrower than by G₀W₀ in our tests."], "values": {"mean_charges_e": {"C": 1.53, "H": 0.48, "N": -1.3}, "charges_of_unlike_sites_e": {"C1": 1.22, "C2": 1.68, "C3": 1.68, "H1": 0.45, "H2": 0.49, "H3": 0.5, "H4": 0.47}, "mean_basin_volumes_Å3": {"C": 5.7, "H": 3.0, "N": 16.2}}, "structure": {"cell": {"a": 5.88, "b": 7.877, "c": 10.015, "beta": 103.52}, "sites": [["C", "4e", 0.0903, 0.0689, 0.0152], ["C", "4e", 0.2089, 0.1697, 0.4727], ["C", "4e", 0.4224, 0.1736, 0.1487], ["H", "4e", 0.0572, 0.0267, 0.3098], ["H", "4e", 0.3165, 0.5543, 0.9091], ["H", "4e", 0.2901, 0.7469, 0.7039], ["H", "4e", 0.3884, 0.546, 0.1899], ["N", "4e", 0.0487, 0.2058, 0.936], ["N", "4e", 0.1772, 0.0261, 0.4], ["N", "4e", 0.273, 0.0409, 0.1186], ["N", "4e", 0.3948, 0.1781, 0.5804], ["N", "4e", 0.3919, 0.6534, 0.2465]], "relaxed_in": "r²SCAN+rVV10", "starting_structure": "a measured one from the Crystallography Open Database"}, "ground_state": {"method": "r²SCAN+rVV10", "program": "our DFT code", "energy_above_hull_meV_per_atom": 41, "magnetic_order": "none"}, "notes_on_the_results": {"notes": ["The basins leave out 2% of the cell, where the density is under 0.001 electrons per bohr³.", "The remaining notes are on the crystal's structure and ground state.", "Its volume ends 5% smaller than in the measured structure from which it began. The calculation leaves out thermal and zero-point expansion."]}, "run_times": {"this_property": ["Our DFT code, r²SCAN+rVV10 single point with Bader charges (48 atoms, 90 k-points): 16 s on 16 vCPUs (AMD EPYC)."]}}